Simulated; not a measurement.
{"formula": "CsNa3Sr4Cl12", "space_group": "Im-3", "property": "Bader charges", "method": {"name": "r²SCAN+rVV10, with Bader's analysis of the density", "program": "our DFT code", "known_error": "In our tests on over 100 crystals, our DFT code's and VASP's mean charges of an element differed by 0.01 e in the median, and by about 0.3 e at most, in perchlorates, where our DFT code's match a calculation with all the electrons."}, "notes": ["A Bader charge is not an oxidation state: in a salt it's usually smaller, and in an alloy it also counts how the atoms share the space.", "Our own script averages the atoms' charges, and gives any maximum of the density on a bond between two like atoms of a non-metal or metalloid to those atoms.", "The remaining notes are on the crystal's structure and ground state.", "The gap of a halide in r²SCAN+rVV10 is typically 25 to 35% too narrow, by our tests."], "structure": {"cell": {"a": 10.655}, "sites": [["Cs", "2a", 0, 0, 0], ["Na", "6b", 0, 0.5, 0.5], ["Sr", "8c", 0.25, 0.25, 0.25], ["Cl", "24g", 0, 0.1734, 0.3109]], "relaxed_in": "r²SCAN+rVV10", "starting_structure": "a calculated one from the Alexandria database"}, "values": {"mean_charges_e": {"Cs": 0.88, "Na": 0.9, "Sr": 1.63, "Cl": -0.84}, "mean_basin_volumes_Å3": {"Cs": 38.5, "Na": 10.6, "Sr": 18.4, "Cl": 37.6}}, "ground_state": {"method": "r²SCAN+rVV10", "program": "our DFT code", "energy_above_hull_meV_per_atom": 74, "magnetic_order": "none"}, "run_times": {"this_property": ["Our DFT code, r²SCAN+rVV10 single point with Bader charges (20 atoms, 4×4×4 k-mesh): 16 s on 4 vCPUs (AMD EPYC)."]}}